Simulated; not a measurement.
{"material": "I4/mmm La₂BiO₂(103) on Im-3m Mo(110)", "family": "joints between two conductors", "design": {"substrate": "Mo", "film": "La2BiO2", "fit": 1}, "method": "One abrupt interface between two stoichiometric slabs in vacuum, at 0 K, with the film strained to the substrate. Indices are on the axes of each space group's standard setting. Each crystal was relaxed beforehand in r²SCAN+rVV10 in VASP. The learned potential PET-MAD ranked its faces and endings, and with D3 chose the arrangement, and but for magnetic metals and some other magnets set the film's thinning and inner displacements and each slab's far face, which DFT holds as they are. r²SCAN+rVV10 in our DFT code (PAW, 480 eV, dipole correction) relaxed up to 6 Å on each side of the interface, and the same atoms of each slab alone, for up to three pairs of endings. The values are those of the pair with the highest work of separation less the cost of its two cuts, which is the potential's less what the bare slabs gain in DFT.", "check_against_measurements": {"summary": "The works were compared with published values for 30 pairs. The 6 pairs of solid elements, whose values rest on estimated surface energies, were 0.27 J/m² off (root mean square), but the 24 of a metal on a carbide, nitride or boride, mostly measured as liquid drops and then raised by 28% (the median by which the solid metals' calculated surface energies exceed their liquids' measured surface tensions), were 1.3 J/m² too high on average, and their differences hardly beat predicting none (1.15 against 1.26 J/m²). The work functions of 41 faces, nearly all of elements, were 0.31 eV off, and 0.11 eV too low on average. Works between other compounds, and the distance, are unchecked. About a fifth of the library was added after this comparison: most of its magnets, ordered alloys and semimetals, every crystal of over 24 atoms, and those with Pr, Nd or a noble gas.", "properties": {"work of separation": {"bar": "missed, with an error in a change of 1.18 J/m², against a bar of 0.45 and 1.44 for predicting no change", "least_change_taken_as_resolved": "1.45 J/m²"}, "contact potential": {"bar": "missed, with an error in a change of 0.41 eV, against a bar of 0.30 and 0.82 for predicting no change", "least_change_taken_as_resolved": "0.45 eV"}}}, "warnings": ["Nothing tests how far the two crystals would react in time, or whether this interface could be grown. Other faces, endings or oxygen contents can give very different values."], "substrate": {"formula": "Mo", "space_group": "Im-3m", "lattice_lengths_A": [3.149, 3.149, 3.149], "face": "(110)", "cells_in_the_ending": 1, "outer_planes_before_relaxing": "Mo, Mo at 2.2 Å", "bare_work_function_eV": 4.68}, "film": {"formula": "La2BiO2", "space_group": "I4/mmm", "lattice_lengths_A": [4.058, 4.058, 14.129], "face": "(103)", "cells_in_the_ending": 1, "outer_planes_before_relaxing": "O, La₂Bi at 0.8 Å, O at 1.5 Å", "on_the_relaxed_bare_face": "each element's outermost atom lies at a depth of 0.0 Å for O, 0.6 Å for Bi and 0.7 Å for La", "note": "The lattice lengths are the unstrained crystal's, and the bare levels the strained film's.", "bare_work_function_eV": 3.58}, "fit": "3 cells of La₂BiO₂(103) on 16 of Mo(110), with [33-1] along [1-1-1], in 112.2 Å² and 156 atoms; the film is strained by +1.1% and −2.2% in the plane and +0.6% along its normal", "values": {"work_of_separation_J_per_m2": 2.0, "shortest_distance_across_A": 2.06, "contact_potential_eV": -1.1}, "standard_errors": {}, "definitions": {"work_of_separation_J_per_m2": "The energy to part the interface into two relaxed slabs, with the film still strained.", "shortest_distance_across_A": "The shortest distance between an atom of the substrate and one of the film.", "contact_potential_eV": "The film's work function less the substrate's, on the bare faces that join."}, "search": ["the learned potential PET-MAD, with D3's dispersion, relaxed 32 placings, and has a work of separation of 2.06 J/m² for this one", "La₂BiO₂ ends, before relaxing and in one cell of its face, in O, La₂Bi at 0.8 Å, O at 1.5 Å"], "other_endings": [], "bonding": "shortest distance across 2.06 Å (O–Mo, the film's atom first); contacts within 1.17 times their covalent radii and 0.7 Å of both atoms' shortest: O–Mo 4.5 per nm² at 2.06–2.37 Å, Bi–Mo 7.1 per nm² at 2.78–3.30 Å, La–Mo 6.2 per nm² at 3.09–3.60 Å", "structure": {"cell_A": [[10.908, 0.0, 0.0], [4.545, 10.284, 0.0], [0.0, 0.0, 38.4]], "symbols": "Mo Mo Mo Mo Mo Mo Mo Mo Mo Mo Mo Mo Mo Mo Mo Mo Mo Mo Mo Mo Mo Mo Mo Mo Mo Mo Mo Mo Mo Mo Mo Mo Mo Mo Mo Mo Mo Mo Mo Mo Mo Mo Mo Mo Mo Mo Mo Mo Mo Mo Mo Mo Mo Mo Mo Mo Mo Mo Mo Mo Mo Mo Mo Mo Mo Mo Mo Mo Mo Mo Mo Mo Mo Mo Mo Mo Mo Mo Mo Mo Mo Mo Mo Mo Mo Mo Mo Mo Mo Mo Mo Mo Mo Mo Mo Mo O La Bi La O O La Bi La O O La Bi La O O La Bi La O O La Bi La O O La Bi La O O La Bi La O O La Bi La O O La Bi La O O La Bi La O O La Bi La O O La Bi La O", "substrate_atoms": 96, "positions_from_the_learned_potential_A": [[0.91, 1.29, 7.27], [15.45, 10.28, 9.39], [0.91, 1.29, 11.62], [4.54, 10.26, 13.83], [0.9, 1.26, 16.03], [15.34, 10.27, 18.27], [3.63, 1.29, 7.27], [7.27, 10.28, 9.39], [3.64, 1.29, 11.62], [7.27, 10.28, 13.82], [3.65, 1.28, 16.02], [2.76, 0.01, 18.25], [2.73, 3.86, 7.27], [1.82, 2.57, 9.39], [2.73, 3.86, 11.62], [1.81, 2.56, 13.81], [2.75, 3.85, 16.03], [1.75, 2.47, 18.02], [6.36, 1.29, 7.27], [10.0, 10.28, 9.39], [6.36, 1.29, 11.62], [10.01, 10.28, 13.83], [6.35, 1.29, 16.06], [5.49, 0.22, 18.25], [5.45, 3.86, 7.27], [4.54, 2.57, 9.39], [5.45, 3.86, 11.62], [4.55, 2.57, 13.82], [5.44, 3.86, 16.05], [4.59, 2.64, 18.22], [4.54, 6.43, 7.27], [3.64, 5.14, 9.39], [4.54, 6.43, 11.62], [3.64, 5.15, 13.83], [4.52, 6.43, 16.14], [3.57, 5.07, 18.27], [9.09, 1.29, 7.27], [12.73, 10.28, 9.39], [9.09, 1.29, 11.62], [12.72, 10.28, 13.84], [9.08, 1.25, 16.04], [12.72, 10.26, 18.22], [8.18, 3.86, 7.27], [7.27, 2.57, 9.39], [8.18, 3.86, 11.62], [7.27, 2.58, 13.82], [8.19, 3.86, 16.07], [7.37, 2.7, 18.09], [7.27, 6.43, 7.27], [6.36, 5.14, 9.39], [7.27, 6.43, 11.62], [6.36, 5.16, 13.84], [7.28, 6.42, 16.15], [6.44, 5.21, 18.24], [6.36, 9.0, 7.27], [5.45, 7.71, 9.39], [6.36, 9.0, 11.62], [5.46, 7.71, 13.86], [6.35, 9.0, 16.14], [5.47, 7.73, 18.34], [10.91, 3.86, 7.27], [10.0, 2.57, 9.39], [10.91, 3.86, 11.62], [9.99, 2.56, 13.81], [10.88, 3.89, 16.03], [10.01, 2.51, 18.23], [10.0, 6.43, 7.27], [9.09, 5.14, 9.39], [10.0, 6.43, 11.62], [9.08, 5.16, 13.81], [9.98, 6.45, 16.07], [9.14, 5.12, 18.38], [9.09, 9.0, 7.27], [8.18, 7.71, 9.39], [9.09, 9.0, 11.62], [8.18, 7.73, 13.84], [9.08, 9.04, 16.05], [8.25, 7.78, 18.29], [12.72, 6.43, 7.27], [11.82, 5.14, 9.39], [12.73, 6.43, 11.62], [11.82, 5.15, 13.83], [12.75, 6.42, 16.07], [11.79, 5.06, 18.12], [11.82, 9.0, 7.27], [10.91, 7.71, 9.39], [11.82, 9.0, 11.62], [10.91, 7.71, 13.83], [11.84, 8.99, 16.1], [10.86, 7.67, 18.07], [14.54, 9.0, 7.27], [13.63, 7.71, 9.39], [14.54, 9.0, 11.62], [13.64, 7.71, 13.85], [14.55, 8.97, 16.1], [13.59, 7.64, 18.47], [13.21, 7.54, 31.13], [4.12, 8.7, 30.24], [9.97, 5.36, 30.05], [2.55, 5.33, 30.46], [4.4, 6.5, 29.57], [4.29, 8.82, 27.96], [10.43, 3.2, 27.18], [11.82, 6.54, 27.44], [4.57, 6.63, 27.13], [8.56, 4.4, 26.4], [10.81, 3.44, 24.87], [12.74, 4.65, 24.2], [14.17, 8.04, 24.22], [8.98, 4.68, 24.07], [10.91, 5.91, 23.41], [2.29, 4.92, 21.9], [4.2, 6.1, 21.23], [5.75, 9.6, 20.73], [11.44, 6.28, 21.12], [13.43, 7.53, 20.49], [4.42, 4.12, 31.13], [6.24, 5.27, 30.24], [1.18, 1.93, 30.05], [4.67, 1.9, 30.46], [6.52, 3.07, 29.57], [6.41, 5.4, 27.96], [6.19, 10.06, 27.18], [3.03, 3.11, 27.44], [6.69, 3.2, 27.13], [10.68, 0.97, 26.4], [1.98, 0.0, 24.85], [3.9, 1.22, 24.15], [5.51, 4.39, 24.09], [11.05, 1.23, 24.08], [2.04, 2.43, 23.34], [4.33, 1.48, 21.81], [6.18, 2.63, 21.01], [7.66, 6.24, 20.71], [2.42, 2.72, 21.02], [4.31, 3.9, 20.0], [6.54, 0.69, 31.13], [8.37, 1.85, 30.24], [7.85, 8.79, 30.05], [11.34, 8.76, 30.46], [13.19, 9.93, 29.57], [8.53, 1.97, 27.96], [8.31, 6.63, 27.18], [9.7, 9.97, 27.44], [13.36, 10.06, 27.13], [6.44, 7.83, 26.4], [8.67, 6.87, 24.87], [10.62, 8.1, 24.25], [7.38, 1.42, 24.11], [6.81, 8.08, 24.08], [8.74, 9.28, 23.4], [11.1, 8.43, 21.96], [13.05, 9.64, 21.3], [9.68, 3.25, 20.85], [9.24, 9.55, 21.12], [6.75, 0.34, 20.0]], "relaxed_positions_A": [[0.91, 1.29, 7.27], [15.45, 10.28, 9.39], [0.91, 1.29, 11.62], [4.54, 10.26, 13.86], [0.9, 1.25, 16.05], [15.37, 10.29, 18.32], [3.63, 1.29, 7.27], [7.27, 10.28, 9.39], [3.64, 1.29, 11.62], [7.27, 10.28, 13.85], [3.65, 1.27, 16.04], [2.77, 0.0, 18.3], [2.73, 3.86, 7.27], [1.82, 2.57, 9.39], [2.73, 3.86, 11.62], [1.81, 2.56, 13.83], [2.74, 3.85, 16.04], [1.77, 2.52, 18.07], [6.36, 1.29, 7.27], [10.0, 10.28, 9.39], [6.36, 1.29, 11.62], [10.01, 10.28, 13.85], [6.35, 1.29, 16.07], [5.47, 0.16, 18.28], [5.45, 3.86, 7.27], [4.54, 2.57, 9.39], [5.45, 3.86, 11.62], [4.55, 2.57, 13.85], [5.43, 3.86, 16.06], [4.57, 2.63, 18.25], [4.54, 6.43, 7.27], [3.64, 5.14, 9.39], [4.54, 6.43, 11.62], [3.64, 5.15, 13.86], [4.53, 6.43, 16.14], [3.57, 5.06, 18.27], [9.09, 1.29, 7.27], [12.73, 10.28, 9.39], [9.09, 1.29, 11.62], [12.73, 10.28, 13.86], [9.1, 1.26, 16.06], [12.72, 10.27, 18.24], [8.18, 3.86, 7.27], [7.27, 2.57, 9.39], [8.18, 3.86, 11.62], [7.28, 2.58, 13.85], [8.19, 3.86, 16.1], [7.32, 2.66, 18.14], [7.27, 6.43, 7.27], [6.36, 5.14, 9.39], [7.27, 6.43, 11.62], [6.37, 5.15, 13.87], [7.27, 6.43, 16.12], [6.43, 5.18, 18.26], [6.36, 9.0, 7.27], [5.45, 7.71, 9.39], [6.36, 9.0, 11.62], [5.46, 7.71, 13.88], [6.36, 8.99, 16.13], [5.46, 7.73, 18.32], [10.91, 3.86, 7.27], [10.0, 2.57, 9.39], [10.91, 3.86, 11.62], [9.99, 2.57, 13.85], [10.9, 3.87, 16.04], [10.04, 2.55, 18.27], [10.0, 6.43, 7.27], [9.09, 5.14, 9.39], [10.0, 6.43, 11.62], [9.09, 5.16, 13.84], [9.98, 6.44, 16.08], [9.15, 5.11, 18.33], [9.09, 9.0, 7.27], [8.18, 7.71, 9.39], [9.09, 9.0, 11.62], [8.18, 7.72, 13.86], [9.07, 9.04, 16.06], [8.26, 7.74, 18.29], [12.72, 6.43, 7.27], [11.82, 5.14, 9.39], [12.73, 6.43, 11.62], [11.81, 5.15, 13.85], [12.74, 6.41, 16.07], [11.81, 5.08, 18.16], [11.82, 9.0, 7.27], [10.91, 7.71, 9.39], [11.82, 9.0, 11.62], [10.91, 7.72, 13.85], [11.83, 9.0, 16.1], [10.88, 7.71, 18.13], [14.54, 9.0, 7.27], [13.63, 7.71, 9.39], [14.54, 9.0, 11.62], [13.64, 7.71, 13.86], [14.54, 8.98, 16.12], [13.58, 7.64, 18.49], [13.21, 7.52, 31.17], [4.13, 8.68, 30.28], [9.97, 5.34, 30.1], [2.56, 5.31, 30.5], [4.4, 6.48, 29.61], [4.29, 8.8, 28.01], [10.44, 3.18, 27.23], [11.83, 6.52, 27.49], [4.58, 6.61, 27.18], [8.56, 4.38, 26.45], [10.79, 3.41, 24.9], [12.73, 4.64, 24.26], [14.16, 8.03, 24.25], [8.94, 4.64, 24.11], [10.89, 5.9, 23.45], [2.28, 4.92, 21.95], [4.19, 6.11, 21.27], [5.74, 9.54, 20.78], [11.42, 6.24, 21.15], [13.42, 7.54, 20.54], [4.42, 4.09, 31.17], [6.25, 5.25, 30.28], [1.19, 1.91, 30.1], [4.68, 1.88, 30.5], [6.52, 3.05, 29.61], [6.41, 5.38, 28.01], [6.2, 10.03, 27.23], [3.04, 3.09, 27.49], [6.7, 3.18, 27.18], [10.69, 0.95, 26.45], [1.99, -0.02, 24.89], [3.93, 1.23, 24.24], [5.38, 4.59, 24.19], [11.05, 1.21, 24.13], [2.06, 2.42, 23.41], [4.36, 1.51, 21.9], [6.18, 2.68, 21.13], [7.65, 6.2, 20.72], [2.42, 2.71, 21.09], [4.3, 3.89, 20.06], [6.55, 0.67, 31.17], [8.37, 1.82, 30.28], [7.85, 8.77, 30.1], [11.34, 8.74, 30.5], [13.19, 9.91, 29.61], [8.53, 1.95, 28.01], [8.32, 6.61, 27.23], [9.7, 9.94, 27.49], [13.36, 10.04, 27.18], [6.44, 7.81, 26.45], [8.66, 6.84, 24.9], [10.62, 8.08, 24.3], [7.46, 1.22, 24.21], [6.81, 8.06, 24.12], [8.75, 9.29, 23.46], [11.1, 8.41, 21.99], [13.03, 9.65, 21.35], [9.64, 3.17, 20.96], [9.23, 9.55, 21.17], [6.72, 0.39, 20.07]], "largest_force_eV_per_A": 0.032}, "run_times": ["structure search with the learned potential PET-MAD and D3 (156 atoms): 145 s on 16 vCPUs (Intel Xeon).", "r²SCAN+rVV10 relaxation of a slab in our DFT code, 3 runs (60 to 156 atoms): 71 to 962 s each on 16 vCPUs (AMD EPYC).", "r²SCAN+rVV10 single point of a slab in our DFT code (156 atoms): 445 s on 60 vCPUs (Intel Xeon).", "r²SCAN+rVV10 single point of a slab in our DFT code, 2 runs (60 to 96 atoms): 97 to 155 s each on 16 vCPUs (AMD EPYC, Intel Xeon)."]}